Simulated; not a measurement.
{"material": "amorphous SiO₂/largely crystalline HfO₂ with an oxide layer of 75% B and 25% La", "family": "dipole layers between amorphous silica and largely crystalline hafnia", "design": {"dopant": "B", "codopant": "La", "share": 25}, "added_cations_1e14_per_cm2": {"B": 5.44, "La": 1.81}, "method": "Learned potentials made this structure. NEP89 quenched the two films, and PET-MAD relaxed them, and then, with every mass set to 25 u, melted the middle of the stack at 5000 K, held it at 3200 K for 4.5 ps, cooled it to 1400 K in 9 ps and then to 100 K, and relaxed it. r²SCAN at 500 eV (PAW, Γ point, dipole correction) then relaxed it for up to 12 steps, towards 0.12 eV/Å. Atoms tagged 0 stayed where the potentials put them, and those tagged 2 moved as one body. The undoped stacks' and crystalline oxides' values were calculated beforehand in the DFT code, with the same PAW files. A threshold shift is the vacuum step of a blank, which is the same stack with a layer of HfO₂, less this stack's.", "check_against_measurements": "This method missed its check: for six elements, differences between mean shifts were 0.32 V off, where 0.25 was allowed and predicting no change gives 0.44. That supports a large change's direction, and not its size. The other quantities are unchecked.", "limits": "There is no silicon channel, gate metal or fixed charge, and the layer was put at the interface by hand. The potentials have no explicit long-range electrostatics. PET-MAD's energies favour large dipoles more than r²SCAN's do, so it probably exaggerates differences between layers. The slab's free faces can set its gap. The melt's height is fixed by an assumed volume for each oxide, which the added thickness mostly repeats.", "note": "This is one small glass. Its step scatters from glass to glass by 0.6 to 1.2 V, depending on the layer, so only the mean of many is a prediction. A state's shares are as the DFT code divides it among the atoms, and another division would give other shares.", "zero_of_the_shifts": "The blank only adds HfO₂ to HfO₂, which should shift nothing, yet its vacuum step lies 0.26 ± 0.05 V from that of the stack with no layer, for an unknown cause. So the zero of these shifts is unsure by about that much, and those from the blank were mostly more negative than the measured ones.", "threshold_shift_of_all_cells_V": {"mean": -0.348, "standard_error": 0.078, "cells": 126, "mean_from_the_stack_with_no_layer": -0.085}, "r2SCAN": {"vacuum_step_hafnia_less_silica_eV": -1.026, "slab_gap_eV": 4.058, "highest_filled_state_shares": {"O": 0.92, "Si": 0.0, "Hf": 0.01, "La": 0.04, "B": 0.03}, "lowest_empty_state_shares": {"O": 0.41, "Si": 0.0, "Hf": 0.59, "La": 0.0, "B": 0.0}, "threshold_shift_V": 0.027, "largest_force_left_eV_per_angstrom": 0.831, "dopants": {"B": {"effective_coordination_number": 2.91, "oxygen_bond_angstrom": 1.374, "share_of_its_oxygens_on_Si": 0.07, "share_of_its_oxygens_on_Hf": 0.5}, "La": {"effective_coordination_number": 6.2, "oxygen_bond_angstrom": 2.473, "share_of_its_oxygens_on_Si": 0.07, "share_of_its_oxygens_on_Hf": 0.73}}, "Si_O_Si_bridges": 47, "oxygens_on_one_Si": 2, "O_O_bonds": 0}, "structure_from_the_learned_potentials": {"cell_angstrom": [10.5, 10.5, 29.0], "elements": "O O Si Si Si Si O Si O O O Si O O O O O O O O Si Si Si Si O O O O O O O Si O O O O O O Si O Si O O O Si Si Si Si O O Si Si Si O O O Si O O O O O O Si Si Si O O O O O O Hf O O O Hf O Hf O O Hf Hf O Hf O O O O Hf O Hf Hf O O O O O O O O O O O O O O O O Hf O O Hf Hf O Hf O O O O Hf Hf Hf O Hf Hf Hf Hf O O O O O O Hf O O O O Hf Hf O O Hf La O O La O O O O O B B B O O O B B O O B", "tags": "01000011111001110101001001000010001001101101101111101111101100010011000011211122222122212221112211222121211111121222211212121221121122211211212111111111111111111111", "positions_angstrom": [[1.488, 1.186, 7.02], [3.716, 1.265, 10.247], [5.208, 3.607, 6.364], [2.001, 6.512, 8.585], [0.108, 1.765, 7.715], [2.524, 10.424, 6.794], [0.131, 3.651, 11.227], [8.023, 0.906, 12.034], [3.19, 3.521, 11.158], [3.902, 1.845, 13.033], [6.984, 2.155, 12.151], [10.142, 4.735, 8.015], [2.964, 9.984, 8.313], [9.459, 8.574, 10.469], [4.889, 9.577, 10.139], [7.612, 10.453, 10.794], [0.076, 7.246, 5.221], [7.118, 8.459, 14.934], [6.92, 10.474, 6.233], [6.206, 8.864, 12.634], [5.449, 0.636, 6.567], [6.545, 5.991, 6.506], [4.066, 4.806, 11.489], [3.738, 6.014, 6.229], [5.057, 3.62, 7.981], [6.526, 3.708, 10.01], [7.717, 6.801, 5.75], [5.443, 2.107, 5.888], [2.614, 6.814, 5.397], [1.752, 9.341, 5.863], [2.272, 7.148, 10.004], [5.653, 4.68, 9.044], [9.348, 0.839, 7.206], [1.266, 7.563, 7.589], [6.786, 7.982, 10.392], [9.539, 5.99, 7.194], [3.376, 6.123, 7.814], [4.013, 7.991, 11.783], [9.47, 4.731, 10.916], [9.103, 8.836, 6.336], [5.45, 8.563, 11.229], [0.218, 1.726, 9.35], [10.342, 3.314, 7.234], [8.01, 0.035, 13.414], [6.766, 3.671, 11.607], [9.23, 7.217, 6.15], [3.155, 1.969, 11.609], [7.616, 8.958, 13.445], [4.636, 5.424, 10.086], [9.165, 4.574, 9.32], [0.256, 2.06, 10.955], [4.172, 0.146, 9.192], [2.564, 7.268, 11.588], [8.15, 4.471, 11.834], [9.991, 6.178, 11.347], [0.372, 0.456, 18.097], [10.028, 7.733, 11.767], [7.96, 9.428, 8.43], [1.588, 1.524, 11.693], [9.528, 1.396, 11.767], [6.523, 4.466, 5.938], [3.907, 4.44, 5.802], [3.986, 0.092, 6.047], [7.964, 9.073, 9.995], [1.427, 7.761, 5.972], [8.323, 10.082, 7.004], [5.441, 4.363, 12.326], [3.0, 5.807, 12.203], [5.176, 6.732, 6.039], [1.083, 5.178, 8.625], [6.45, 5.825, 8.157], [5.37, 0.556, 8.186], [7.414, 1.713, 19.725], [0.696, 5.612, 18.202], [7.508, 4.262, 21.957], [0.663, 3.105, 18.008], [2.14, 9.664, 18.308], [9.234, 5.647, 19.956], [7.509, 8.043, 23.336], [0.513, 6.796, 21.754], [4.008, 4.268, 21.966], [5.759, 5.379, 22.24], [4.006, 8.046, 23.342], [9.201, 8.15, 19.981], [5.759, 0.135, 22.248], [0.508, 4.267, 21.966], [9.258, 1.497, 23.728], [9.192, 0.364, 20.12], [2.257, 1.502, 23.736], [4.008, 2.798, 23.36], [5.758, 1.499, 23.726], [0.522, 7.041, 19.641], [7.422, 7.107, 19.502], [2.147, 0.38, 20.078], [2.258, 9.194, 23.773], [2.258, 3.947, 23.779], [3.94, 0.153, 18.314], [7.716, 0.615, 17.898], [9.255, 3.942, 23.778], [0.511, 9.521, 21.956], [4.001, 1.549, 21.773], [5.88, 5.613, 20.038], [2.257, 6.752, 23.719], [3.372, 8.043, 17.385], [7.507, 1.544, 21.771], [7.715, 6.25, 15.469], [9.071, 4.684, 16.49], [5.785, 2.968, 19.933], [5.635, 8.106, 19.374], [2.357, 4.288, 18.542], [4.037, 3.038, 18.112], [3.996, 6.797, 21.756], [9.256, 9.547, 18.527], [0.51, 8.044, 23.341], [5.76, 9.19, 23.768], [2.258, 0.14, 22.254], [7.508, 9.517, 21.95], [0.398, 8.424, 18.103], [5.449, 6.926, 15.647], [4.007, 9.521, 21.956], [4.281, 2.517, 14.946], [0.508, 2.797, 23.36], [4.048, 1.628, 19.658], [9.26, 6.747, 23.708], [0.508, 1.761, 19.66], [9.258, 5.378, 22.24], [2.258, 5.384, 22.245], [4.006, 7.026, 19.612], [5.826, 0.465, 20.121], [5.761, 3.944, 23.779], [4.053, 5.523, 18.266], [2.32, 8.15, 19.769], [5.756, 6.75, 23.706], [0.51, 1.549, 21.773], [7.508, 2.795, 23.356], [2.276, 2.881, 19.953], [9.22, 2.861, 19.719], [9.257, 9.188, 23.766], [2.272, 5.599, 20.137], [9.572, 4.367, 18.377], [9.26, 0.134, 22.249], [8.901, 8.08, 12.924], [7.507, 6.791, 21.752], [5.681, 4.267, 18.423], [5.63, 9.706, 17.114], [7.371, 5.624, 17.837], [8.784, 1.882, 16.156], [0.561, 1.461, 15.696], [2.495, 2.619, 15.536], [7.294, 2.893, 17.831], [1.145, 7.93, 12.136], [2.013, 8.041, 15.366], [5.01, 4.473, 15.682], [1.544, 9.358, 15.431], [2.898, 7.448, 16.213], [7.932, 1.824, 17.136], [7.725, 8.416, 17.905], [0.518, 9.865, 14.752], [5.223, 1.082, 15.821], [6.754, 7.18, 15.341], [8.039, 5.514, 16.555], [3.283, 6.155, 15.843], [2.202, 10.203, 16.327], [4.59, 5.769, 15.723]]}, "structure_after_r2SCAN": {"cell_angstrom": [10.5, 10.5, 29.0], "elements": "O O Si Si Si Si O Si O O O Si O O O O O O O O Si Si Si Si O O O O O O O Si O O O O O O Si O Si O O O Si Si Si Si O O Si Si Si O O O Si O O O O O O Si Si Si O O O O O O Hf O O O Hf O Hf O O Hf Hf O Hf O O O O Hf O Hf Hf O O O O O O O O O O O O O O O O Hf O O Hf Hf O Hf O O O O Hf Hf Hf O Hf Hf Hf Hf O O O O O O Hf O O O O Hf Hf O O Hf La O O La O O O O O B B B O O O B B O O B", "tags": "01000011111001110101001001000010001001101101101111101111101100010011000011211122222122212221112211222121211111121222211212121221121122211211212111111111111111111111", "positions_angstrom": [[1.488, 1.186, 7.02], [3.675, 1.271, 10.219], [5.208, 3.607, 6.364], [2.001, 6.512, 8.585], [0.108, 1.765, 7.715], [2.524, 10.424, 6.794], [0.146, 3.629, 11.217], [8.028, 0.892, 12.01], [3.22, 3.463, 11.262], [3.888, 1.652, 13.042], [7.001, 2.151, 12.124], [10.142, 4.735, 8.015], [2.964, 9.984, 8.313], [9.504, 8.56, 10.352], [4.894, 9.606, 10.166], [7.63, 10.436, 10.772], [0.076, 7.246, 5.221], [7.365, 8.212, 14.773], [6.92, 10.474, 6.233], [6.224, 8.823, 12.622], [5.449, 0.636, 6.567], [6.545, 5.991, 6.506], [4.074, 4.78, 11.501], [3.738, 6.014, 6.229], [5.057, 3.62, 7.981], [6.543, 3.713, 10.001], [7.717, 6.801, 5.75], [5.443, 2.107, 5.888], [2.614, 6.814, 5.397], [1.752, 9.341, 5.863], [2.33, 7.168, 9.97], [5.653, 4.68, 9.044], [9.348, 0.839, 7.206], [1.266, 7.563, 7.589], [6.795, 7.978, 10.367], [9.539, 5.99, 7.194], [3.376, 6.123, 7.814], [4.049, 7.959, 11.765], [9.494, 4.717, 10.894], [9.103, 8.836, 6.336], [5.467, 8.556, 11.213], [0.236, 1.709, 9.347], [10.342, 3.314, 7.234], [8.025, -0.02, 13.353], [6.79, 3.681, 11.598], [9.23, 7.217, 6.15], [3.165, 1.902, 11.629], [7.687, 8.899, 13.322], [4.61, 5.382, 10.078], [9.162, 4.542, 9.307], [0.262, 2.043, 10.945], [4.172, 0.146, 9.192], [2.598, 7.254, 11.556], [8.177, 4.478, 11.819], [10.051, 6.166, 11.247], [0.583, -0.172, 17.432], [10.093, 7.722, 11.64], [7.96, 9.428, 8.43], [1.577, 1.493, 11.722], [9.541, 1.37, 11.755], [6.523, 4.466, 5.938], [3.907, 4.44, 5.802], [3.986, 0.092, 6.047], [7.985, 9.057, 9.974], [1.427, 7.761, 5.972], [8.323, 10.082, 7.004], [5.473, 4.379, 12.314], [2.982, 5.786, 12.148], [5.176, 6.732, 6.039], [1.083, 5.178, 8.625], [6.45, 5.825, 8.157], [5.37, 0.556, 8.186], [7.649, 1.129, 19.061], [0.86, 4.936, 17.483], [7.704, 3.62, 21.267], [0.703, 2.438, 17.354], [2.321, 9.066, 17.69], [9.429, 5.012, 19.293], [7.705, 7.4, 22.646], [0.709, 6.154, 21.064], [4.204, 3.625, 21.276], [5.955, 4.736, 21.55], [4.202, 7.403, 22.652], [9.438, 7.52, 19.313], [5.955, -0.508, 21.558], [0.704, 3.624, 21.276], [9.454, 0.854, 23.038], [9.405, -0.27, 19.44], [2.453, 0.859, 23.046], [4.204, 2.155, 22.67], [5.954, 0.856, 23.036], [0.754, 6.354, 18.945], [7.632, 6.51, 18.883], [2.288, -0.254, 19.444], [2.454, 8.552, 23.083], [2.454, 3.304, 23.089], [4.061, -0.376, 17.703], [7.994, 0.071, 17.218], [9.451, 3.3, 23.088], [0.707, 8.878, 21.266], [4.197, 0.906, 21.083], [6.094, 4.987, 19.352], [2.453, 6.109, 23.029], [3.557, 7.477, 16.77], [7.703, 0.902, 21.081], [8.071, 5.925, 14.901], [9.302, 4.163, 15.763], [6.021, 2.368, 19.226], [5.803, 7.454, 18.751], [2.508, 3.578, 17.585], [4.42, 2.408, 17.337], [4.192, 6.154, 21.066], [9.498, 8.903, 17.863], [0.706, 7.402, 22.651], [5.956, 8.548, 23.078], [2.454, -0.502, 21.564], [7.704, 8.874, 21.26], [0.623, 7.78, 17.426], [5.842, 6.548, 15.381], [4.203, 8.879, 21.266], [4.552, 2.172, 14.957], [0.704, 2.155, 22.67], [4.294, 1.088, 18.985], [9.456, 6.104, 23.018], [0.692, 1.134, 18.993], [9.454, 4.735, 21.55], [2.454, 4.742, 21.555], [4.141, 6.368, 18.94], [6.058, -0.168, 19.377], [5.957, 3.301, 23.089], [4.214, 4.894, 17.571], [2.504, 7.537, 19.128], [5.952, 6.107, 23.016], [0.706, 0.906, 21.083], [7.704, 2.153, 22.666], [2.516, 2.239, 19.078], [9.413, 2.259, 19.151], [9.453, 8.545, 23.076], [2.446, 4.963, 19.419], [9.674, 3.725, 17.706], [9.456, -0.508, 21.559], [8.947, 8.058, 12.75], [7.703, 6.148, 21.062], [5.939, 3.729, 17.712], [5.846, 9.137, 16.75], [7.673, 5.085, 17.18], [9.118, 1.345, 15.527], [0.862, 1.052, 15.138], [2.716, 2.584, 15.61], [7.659, 2.378, 17.186], [1.18, 7.947, 12.027], [2.287, 7.572, 14.703], [5.502, 4.088, 15.415], [1.724, 8.854, 14.908], [3.179, 6.959, 15.537], [8.237, 1.273, 16.48], [7.912, 7.83, 17.314], [0.541, 9.333, 14.473], [5.552, 0.632, 15.442], [7.124, 6.866, 15.038], [8.34, 5.047, 15.884], [3.715, 5.745, 15.096], [2.485, 9.716, 15.692], [5.016, 5.391, 15.33]]}, "run_times": ["melt and quench of 2 cells with the learned potential PET-MAD, 64 runs (164 atoms): 2,804 to 8,060 s each on 4 vCPUs (AMD EPYC, Intel Xeon).", "r²SCAN relaxation, 128 runs (164 atoms): 140 to 1,223 s each on 16 vCPUs (AMD EPYC, Intel Xeon).", "HSE06 single point, 4 runs (164 atoms): 433 to 554 s each on 16 vCPUs (AMD EPYC)."]}